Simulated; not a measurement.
{"formula": "Mg2TiO4", "space_group": "Imma", "property": "shifts of the vibrations at Γ with pressure", "method": {"name": "harmonic modes at Γ, from force constants by perturbation theory in r²SCAN, in cells with 2% less and more volume, with the shape and atoms relaxed", "program": "The DFT code, with our own scripts for the modes and their slopes", "known_error": "In our tests on 14 insulators without moments, half of 62 measured slopes, all under 10 cm⁻¹ per GPa, were met within 0.4, and nine in ten within 1.1."}, "notes": ["A Grüneisen parameter is −d ln ν/d ln V, and a slope is that times the frequency over the bulk modulus, both at zero pressure and 0 K.", "A line whose frequency is imaginary or zero is given no shift.", "Under 50 cm⁻¹ neither a Grüneisen parameter nor a slope counts as a value, since a small error in the forces can change them much.", "In our tests, two codes' Grüneisen parameters differed by up to 0.15 for lines above 170 cm⁻¹, and mostly by up to 0.4 for those from 90 to 150, and none under 90 was compared. For a line near 90 cm⁻¹ that pressure softens fast, they were −5.9 and −4.4.", "Polar modes are taken at their transverse frequencies.", "A negative frequency is an imaginary one.", "The remaining notes are on the crystal's structure and ground state.", "In a wide-gap oxide of Ti, V, Nb, Ta, Mo or W, the gap in r²SCAN is typically 0 to 15% below the measured edge of absorption, by our tests."], "caution": "Some of these results are doubtful; see the notes after them.", "values": {"highest_mode_slope_cm-1_per_GPa": 4.6, "highest_mode_gruneisen_parameter": 1.05, "least_gruneisen_parameter_of_modes_from_50_cm-1": 0.15, "modes": [{"frequency_cm-1": -37, "symmetry": "B2u", "allowed_in": "infrared", "gruneisen_parameter": null, "slope_cm-1_per_GPa": null, "kinetic_energy_and_motion": "Ti 70%, O 22%; stretches Ti–O"}, {"frequency_cm-1": 44, "symmetry": "Au", "allowed_in": "neither Raman nor infrared", "gruneisen_parameter": null, "slope_cm-1_per_GPa": null, "kinetic_energy_and_motion": "Ti 96%; stretches Ti–O"}, {"frequency_cm-1": 187, "symmetry": "B3u", "allowed_in": "infrared", "gruneisen_parameter": 0.15, "slope_cm-1_per_GPa": 0.2, "kinetic_energy_and_motion": "Mg 64%, Ti 19%, O 17%"}, {"frequency_cm-1": 199, "symmetry": "B2u", "allowed_in": "infrared", "gruneisen_parameter": 0.97, "slope_cm-1_per_GPa": 1.2, "kinetic_energy_and_motion": "Ti 58%, Mg 29%"}, {"frequency_cm-1": 250, "symmetry": "Au", "allowed_in": "neither Raman nor infrared", "gruneisen_parameter": 1.06, "slope_cm-1_per_GPa": 1.6, "kinetic_energy_and_motion": "O 56%, Mg 43%"}, {"frequency_cm-1": 256, "symmetry": "B3u", "allowed_in": "infrared", "gruneisen_parameter": 0.48, "slope_cm-1_per_GPa": 0.8, "kinetic_energy_and_motion": "Mg 69%, O 31%"}, {"frequency_cm-1": 269, "symmetry": "B1u", "allowed_in": "infrared", "gruneisen_parameter": 0.51, "slope_cm-1_per_GPa": 0.8, "kinetic_energy_and_motion": "Mg 60%, O 21%, Ti 18%"}, {"frequency_cm-1": 275, "symmetry": "Ag", "allowed_in": "Raman", "gruneisen_parameter": 1.08, "slope_cm-1_per_GPa": 1.9, "kinetic_energy_and_motion": "Mg 55%, O 45%"}, {"frequency_cm-1": 276, "symmetry": "B2g", "allowed_in": "Raman", "gruneisen_parameter": 1.3, "slope_cm-1_per_GPa": 2.2, "kinetic_energy_and_motion": "Mg 50%, O 50%"}, {"frequency_cm-1": 280, "symmetry": "B3g", "allowed_in": "Raman", "gruneisen_parameter": 0.75, "slope_cm-1_per_GPa": 1.3, "kinetic_energy_and_motion": "Mg 64%, O 36%"}, {"frequency_cm-1": 295, "symmetry": "B2u", "allowed_in": "infrared", "gruneisen_parameter": 0.79, "slope_cm-1_per_GPa": 1.5, "kinetic_energy_and_motion": "O 64%, Mg 35%"}, {"frequency_cm-1": 297, "symmetry": "B1u", "allowed_in": "infrared", "gruneisen_parameter": 1.76, "slope_cm-1_per_GPa": 3.3, "kinetic_energy_and_motion": "Mg 71%, Ti 28%"}, {"frequency_cm-1": 340, "symmetry": "B2g", "allowed_in": "Raman", "gruneisen_parameter": 1.4, "slope_cm-1_per_GPa": 3.0, "kinetic_energy_and_motion": "O 70%, Mg 30%"}, {"frequency_cm-1": 343, "symmetry": "B1g", "allowed_in": "Raman", "gruneisen_parameter": 1.14, "slope_cm-1_per_GPa": 2.5, "kinetic_energy_and_motion": "O 100%"}, {"frequency_cm-1": 367, "symmetry": "B3u", "allowed_in": "infrared", "gruneisen_parameter": 2.16, "slope_cm-1_per_GPa": 5.0, "kinetic_energy_and_motion": "O 67%, Mg 33%; stretches Mg–O"}, {"frequency_cm-1": 387, "symmetry": "B1u", "allowed_in": "infrared", "gruneisen_parameter": 2.17, "slope_cm-1_per_GPa": 5.3, "kinetic_energy_and_motion": "O 48%, Mg 41%; stretches Mg–O"}, {"frequency_cm-1": 388, "symmetry": "B2u", "allowed_in": "infrared", "gruneisen_parameter": 1.81, "slope_cm-1_per_GPa": 4.4, "kinetic_energy_and_motion": "O 65%, Mg 34%; stretches Mg–O"}, {"frequency_cm-1": 389, "symmetry": "Au", "allowed_in": "neither Raman nor infrared", "gruneisen_parameter": 1.68, "slope_cm-1_per_GPa": 4.1, "kinetic_energy_and_motion": "Mg 52%, O 45%; stretches Mg–O"}, {"frequency_cm-1": 392, "symmetry": "B1g", "allowed_in": "Raman", "gruneisen_parameter": 1.42, "slope_cm-1_per_GPa": 3.5, "kinetic_energy_and_motion": "O 100%; stretches Ti–O"}, {"frequency_cm-1": 401, "symmetry": "B3g", "allowed_in": "Raman", "gruneisen_parameter": 1.24, "slope_cm-1_per_GPa": 3.1, "kinetic_energy_and_motion": "O 93%; stretches Ti–O"}, {"frequency_cm-1": 409, "symmetry": "Ag", "allowed_in": "Raman", "gruneisen_parameter": 1.16, "slope_cm-1_per_GPa": 3.0, "kinetic_energy_and_motion": "O 70%, Mg 30%"}, {"frequency_cm-1": 427, "symmetry": "B3u", "allowed_in": "infrared", "gruneisen_parameter": 1.92, "slope_cm-1_per_GPa": 5.1, "kinetic_energy_and_motion": "Mg 58%, O 42%; stretches Mg–O"}, {"frequency_cm-1": 447, "symmetry": "B3u", "allowed_in": "infrared", "gruneisen_parameter": 1.65, "slope_cm-1_per_GPa": 4.6, "kinetic_energy_and_motion": "O 43%, Mg 32%, Ti 25%; stretches Mg–O"}, {"frequency_cm-1": 469, "symmetry": "B1u", "allowed_in": "infrared", "gruneisen_parameter": 0.97, "slope_cm-1_per_GPa": 2.9, "kinetic_energy_and_motion": "Ti 36%, O 33%, Mg 30%"}, {"frequency_cm-1": 484, "symmetry": "B2g", "allowed_in": "Raman", "gruneisen_parameter": 1.78, "slope_cm-1_per_GPa": 5.4, "kinetic_energy_and_motion": "O 83%, Mg 17%; stretches Mg–O"}, {"frequency_cm-1": 498, "symmetry": "Au", "allowed_in": "neither Raman nor infrared", "gruneisen_parameter": 1.07, "slope_cm-1_per_GPa": 3.3, "kinetic_energy_and_motion": "O 98%"}, {"frequency_cm-1": 502, "symmetry": "B2u", "allowed_in": "infrared", "gruneisen_parameter": 1.27, "slope_cm-1_per_GPa": 4.0, "kinetic_energy_and_motion": "Mg 46%, O 30%, Ti 24%"}, {"frequency_cm-1": 517, "symmetry": "B1u", "allowed_in": "infrared", "gruneisen_parameter": 1.44, "slope_cm-1_per_GPa": 4.6, "kinetic_energy_and_motion": "O 85%; stretches Mg–O"}, {"frequency_cm-1": 531, "symmetry": "B3g", "allowed_in": "Raman", "gruneisen_parameter": 1.55, "slope_cm-1_per_GPa": 5.1, "kinetic_energy_and_motion": "O 74%, Mg 26%; stretches Mg–O"}, {"frequency_cm-1": 536, "symmetry": "Ag", "allowed_in": "Raman", "gruneisen_parameter": 1.57, "slope_cm-1_per_GPa": 5.3, "kinetic_energy_and_motion": "O 89%; stretches Mg–O and Ti–O"}, {"frequency_cm-1": 544, "symmetry": "B3u", "allowed_in": "infrared", "gruneisen_parameter": 1.74, "slope_cm-1_per_GPa": 5.9, "kinetic_energy_and_motion": "O 60%, Ti 26%; stretches Ti–O and Mg–O"}, {"frequency_cm-1": 547, "symmetry": "B1u", "allowed_in": "infrared", "gruneisen_parameter": 1.05, "slope_cm-1_per_GPa": 3.6, "kinetic_energy_and_motion": "Ti 52%, Mg 26%, O 21%"}, {"frequency_cm-1": 551, "symmetry": "B2g", "allowed_in": "Raman", "gruneisen_parameter": 1.5, "slope_cm-1_per_GPa": 5.2, "kinetic_energy_and_motion": "O 97%; stretches Mg–O"}, {"frequency_cm-1": 579, "symmetry": "B1u", "allowed_in": "infrared", "gruneisen_parameter": 1.23, "slope_cm-1_per_GPa": 4.4, "kinetic_energy_and_motion": "O 61%, Mg 21%, Ti 17%; stretches Ti–O"}, {"frequency_cm-1": 586, "symmetry": "Ag", "allowed_in": "Raman", "gruneisen_parameter": 1.24, "slope_cm-1_per_GPa": 4.5, "kinetic_energy_and_motion": "O 96%; stretches Mg–O"}, {"frequency_cm-1": 599, "symmetry": "B2u", "allowed_in": "infrared", "gruneisen_parameter": 1.41, "slope_cm-1_per_GPa": 5.3, "kinetic_energy_and_motion": "O 66%, Mg 18%, Ti 16%; stretches Mg–O and Ti–O"}, {"frequency_cm-1": 628, "symmetry": "B1u", "allowed_in": "infrared", "gruneisen_parameter": 1.4, "slope_cm-1_per_GPa": 5.5, "kinetic_energy_and_motion": "O 89%; stretches Mg–O"}, {"frequency_cm-1": 670, "symmetry": "B3g", "allowed_in": "Raman", "gruneisen_parameter": 1.01, "slope_cm-1_per_GPa": 4.2, "kinetic_energy_and_motion": "O 98%; stretches Ti–O"}, {"frequency_cm-1": 702, "symmetry": "Ag", "allowed_in": "Raman", "gruneisen_parameter": 1.05, "slope_cm-1_per_GPa": 4.6, "kinetic_energy_and_motion": "O 100%; stretches Ti–O and Mg–O"}], "bulk_modulus_GPa": 160, "percent_change_of_axes_for_1_percent_of_volume": {"a": 0.38, "b": 0.28, "c": 0.34}}, "measured": ["Measured on Mg2TiO4 (cubic inverse spinel, Fd-3m): bulk modulus 152 GPa (ultrasonic measurements)."], "structure": {"cell": {"a": 5.932, "b": 5.97, "c": 8.461}, "sites": [["Mg", "4c", 0.25, 0.25, 0.25], ["Mg", "4e", 0, 0.25, 0.636], ["Ti", "4a", 0, 0, 0], ["O", "8h", 0, 0.0147, 0.2272], ["O", "8i", 0.2247, 0.25, 0.0021]], "relaxed_in": "r²SCAN", "starting_structure": "a calculated one from the Materials Project"}, "ground_state": {"method": "r²SCAN", "program": "dft", "energy_above_hull_meV_per_atom": 26, "magnetic_order": "none"}, "notes_on_the_results": {"notes": ["The line at 44 cm⁻¹ would turn imaginary within the range of volume, so its slope holds only close to the relaxed crystal.", "The lowest frequency is too near zero to tell whether the crystal would distort, since for such a vibration a real one under 60 cm⁻¹ can't be told from an imaginary one.", "Its harmonic spectrum, by frozen waves, has a mode of 37i cm⁻¹ at Γ, so the crystal may distort at 0 K, and all of this is for the undistorted structure.", "The remaining notes are on the crystal's structure and ground state.", "Another structure of this formula, one from the Materials Project in space group P4_122, lies 21 meV per atom below the crystal."]}, "run_times": {"this_property": ["r²SCAN relaxation in a fixed cell, 6 runs (14 atoms, 300 k-points): from 9 s (1 step) to 15 s (5 steps) on 16 vCPUs (AMD EPYC), summing to 75 s.", "r²SCAN DFPT Γ-point phonons with their ground state, 3 runs (14 atoms, 4×4×4 k-mesh): 17 to 28 s each on 16 vCPUs (Intel Xeon), summing to 65 s.", "Together these used 37 vCPU-minutes."]}}